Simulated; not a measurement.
{"formula": "LaRhSi", "space_group": "P2_1/c", "property": "orbital make-up of the electronic states", "method": {"name": "r²SCAN, with Löwdin's projections of the states", "program": "our DFT code", "known_error": "In our tests on 61 crystals, our DFT code and VASP agreed within 0.05 eV on a centre and 1 point on a share nine times in ten, but another choice of orbitals often changes a share by 10 to 60% of itself, and typically moves a centre by 0.1 eV, or by 0.3 for an early metal's d and 0.7 for a metal's p."}, "notes": ["Our DFT code projects the states on free atoms' orbitals, made orthogonal by Löwdin's method, and our own script averages over energy, so counts and shares are approximate.", "A shell's centre is the mean energy of the middle 80% of its filled states, over all its element's atoms, and its marks are the means around their 10% and 90% points. Its count includes its share of the bonds, so a formally empty shell has one too.", "Energies are from the Fermi level, and states are counted down to −12 eV, or −17 for La 5d and Si 3p. A shell may have gaps between its marks, so its centre is a mean and needn't be a level. Weight in a distant band can pull a mark far out, and the centre too.", "Densities of states are of both spins, and are converged to about 5%, except beside narrow peaks and in dips. Those at the Fermi level are averaged over about 0.1 eV, so beside a steep edge they take in its tail.", "The rest of the states lies in shells that aren't named, such as most elements' outer s, or in no orbital, as between the atoms. Most metals' empty p shells aren't projected on, so their neighbours' counts and shares take in part of that weight.", "The d shell of La is wide enough to take in part of the neighbours' states, so its weight in the filled states and at the Fermi level can be too high.", "The f shell of La is empty in the free atom, so its count is mixed in from other states, and its weight in the filled states and at the Fermi level depends much on the projection."], "values": {"filled_shells": {"La 5d": {"electrons_per_atom": 2.0, "centre_eV": -2.58, "lower_mark_eV": -6.4, "upper_mark_eV": -0.5}, "La 4f": {"electrons_per_atom": 0.2, "centre_eV": -1.91, "lower_mark_eV": -4.3, "upper_mark_eV": -0.4}, "Rh 4d": {"electrons_per_atom": 8.4, "centre_eV": -2.96, "lower_mark_eV": -4.7, "upper_mark_eV": -1.5}, "Si 3p": {"electrons_per_atom": 2.8, "centre_eV": -2.86, "lower_mark_eV": -4.7, "upper_mark_eV": -0.7}}, "states_at_the_fermi_level_per_eV_per_atom": 0.3, "mean_states_per_eV_per_atom_in_ranges_from_the_fermi_level": {"−1.5 to 0 eV": 0.57, "−0.3 to 0 eV": 0.3, "0 to 0.3 eV": 0.41, "0 to 1.5 eV": 0.65}, "shares_at_the_fermi_level_percent": {"La 5d": 42, "Rh 4d": 20, "Si 3p": 20, "La 4f": 5, "the rest": 13}, "states_at_the_fermi_level_per_eV_per_atom_of_its_element": {"La 5d": 0.38, "La 4f": 0.047, "Rh 4d": 0.18, "Si 3p": 0.18}}, "structure": {"cell": {"a": 6.074, "b": 6.392, "c": 7.754, "beta": 121.75}, "sites": [["La", "4e", 0.2084, 0.1353, 0.4044], ["Rh", "4e", 0.3652, 0.6069, 0.3134], ["Si", "4e", 0.272, 0.6292, 0.5754]], "relaxed_in": "r²SCAN", "starting_structure": "a calculated one from the Alexandria database"}, "ground_state": {"method": "r²SCAN", "program": "our DFT code", "energy_above_hull_meV_per_atom": 22, "magnetic_order": "none"}, "notes_on_the_results": {"notes": ["Within 1.5 eV of the Fermi level the density of states, per eV and atom and averaged over about 0.1 eV, is highest (0.96) at +0.95 eV. Within 1.5 eV of the Fermi level it is lowest (0.25) at −0.10 eV.", "The remaining notes are on the crystal's structure and ground state.", "The crystal lies 22 meV per atom above another structure of this formula, one from the Materials Project in space group P2_13."]}, "run_times": {"this_property": ["Our DFT code, r²SCAN single point with density of states (12 atoms, 6×6×6 k-mesh, 1,320-point k-mesh for the density of states): 48 s on 16 vCPUs (AMD EPYC)."]}}